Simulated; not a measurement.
{"formula": "MgFeO(PO4)", "space_group": "Cc", "property": "electric field gradients and quadrupole couplings", "method": {"name": "r²SCAN+U (U = 2.5 eV on Fe)", "program": "dft", "known_error": "In our tests on 74 crystals, none a known magnet or with a U, 83 quadrupole couplings lay typically 10% from the measured ones, but small ones can be far off, and in four salts with nearly degenerate d orbitals Fe's Mössbauer splittings were mostly 1.6 to 3 times too large."}, "notes": ["The gradients are for atoms at rest. Vzz is the tensor's principal value of largest size. A coupling is the size of eQVzz/h, for the isotope's tabulated quadrupole moment Q (Stone, IAEA, INDC(NDS)-0833, 2021). A site's number counts its element's sites in the structure's order.", "The gradients are those of the magnetic state, whose order, uneven filling of the orbitals or slight distortion can give a site a gradient or an asymmetry that the structure's symmetry forbids. Where it makes a site's atoms differ, the largest is given. An NQR line leaves out the hyperfine field of that order, which would split it.", "The remaining notes are on the crystal's structure and ground state.", "In our tests on oxides, the gap in r²SCAN with a U missed measured ones by 0.5 eV on average, and was about as often too wide as too narrow.", "r²SCAN+U can choose the wrong magnetic order, or give one to a crystal that really has none."], "caution": "Some of these results are doubtful; see the notes after them.", "structure": {"cell": {"a": 6.859, "b": 8.124, "c": 6.893, "beta": 113.28}, "sites": [["Mg", "4a", 0, 0.1796, 0], ["Fe", "4a", 0.0698, 0.4864, 0.8047], ["P", "4a", 0.0883, 0.1493, 0.5615], ["O", "4a", 0.0236, 0.2422, 0.7218], ["O", "4a", 0.0738, 0.411, 0.0643], ["O", "4a", 0.1851, 0.2727, 0.4552], ["O", "4a", 0.2375, 0.0049, 0.672], ["O", "4a", 0.3972, 0.4419, 0.8966]], "relaxed_in": "r²SCAN+U (U = 2.5 eV on Fe)", "starting_structure": "a calculated one from the Alexandria database"}, "values": {"sites": {"Mg": {"Vzz_1e21_V_per_m2": -2.87, "asymmetry": 0.29, "Vzz_axis": "towards a neighbouring O", "isotope": "25Mg", "quadrupole_coupling_size_MHz": 13.8, "highest_NQR_line_MHz": 4.07}, "Fe": {"Vzz_1e21_V_per_m2": -17.2, "asymmetry": 0.16}, "P": {"Vzz_1e21_V_per_m2": -0.77, "asymmetry": 0.71}, "O1": {"Vzz_1e21_V_per_m2": 9.02, "asymmetry": 0.35, "isotope": "17O", "quadrupole_coupling_size_MHz": 5.58, "highest_NQR_line_MHz": 1.64}, "O2": {"Vzz_1e21_V_per_m2": 3.71, "asymmetry": 0.89, "isotope": "17O", "quadrupole_coupling_size_MHz": 2.29, "highest_NQR_line_MHz": 0.617}, "O3": {"Vzz_1e21_V_per_m2": 9.3, "asymmetry": 0.51, "isotope": "17O", "quadrupole_coupling_size_MHz": 5.76, "highest_NQR_line_MHz": 1.65}, "O4": {"Vzz_1e21_V_per_m2": 8.37, "asymmetry": 0.69, "isotope": "17O", "quadrupole_coupling_size_MHz": 5.18, "highest_NQR_line_MHz": 1.44}, "O5": {"Vzz_1e21_V_per_m2": 9.08, "asymmetry": 0.1, "isotope": "17O", "quadrupole_coupling_size_MHz": 5.62, "highest_NQR_line_MHz": 1.68}}}, "ground_state": {"method": "r²SCAN+U", "program": "dft", "energy_above_hull_meV_per_atom": 67, "magnetic_order": "antiferromagnetic"}, "notes_on_the_results": {"notes": ["Where the asymmetry is near 1, Vzz's sign and axis say little."]}, "run_times": {"this_property": ["r²SCAN+U single point with electric field gradients (32 atoms, 120 k-points, spin-polarised): 67 s on 16 vCPUs (AMD EPYC)."]}}